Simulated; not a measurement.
{"title": "Sb in place of Si, by its depth in Si(001)-2×1, calculated in a cell of four dimers", "sort": "surface segregation", "process": "epitaxy on Si from the vapour, or its doping, pretreatment or contamination", "equation": "Sb (deep) + Si (shallow) → Sb (shallow) + Si (deep)", "surface": "Si(001)-2×1, calculated in a cell of four dimers: rows of dimers, four to a cell. It is clean.", "series": [{"series": "surface segregation, as the face changes (dopant: Sb; crystal: Si; cover: none)", "what_changes": "the face", "here": "(001)-2×1 in a cell of four dimers"}, {"series": "surface segregation, as the dopant changes (crystal: Si; face: (001)-2×1 in a cell of four dimers; cover: none)", "what_changes": "the dopant", "here": "Sb"}], "method": {"slab": "The slab has 14 atomic layers, and was built at the bulk's r²SCAN+rVV10 lattice constants. Its lowest two layers are held, as is the underside's ending of H. The top's reconstruction and cover were chosen, and weren't tested against others. The dopant was relaxed from the lattice's sites. No other form, such as an interstitial, was searched for. For this record DFT relaxed all but the 32 held atoms of the slab's 128 (Si₁₁₁SbH₁₆), in a periodic cell of 10.87 by 10.87 Å at 90° (1.18 nm²) that is 32.5 Å high.", "dft": "Plane-wave PAW DFT in our DFT code, with a cutoff of 510 eV (around which the plane waves fade out), a 2×2 mesh of k-points shifted from Γ by 0.5 and 0.5 of a step, Gaussian smearing of 0.02 eV and a dipole correction. Structures were converged on r²SCAN+rVV10's own forces, to 0.03 eV/Å unless a doubt says otherwise, by our optimiser, in which a learned potential only chooses the next point. Each energy is then a single point with a search for lower electronic states, magnetic ones included. The values in HSE06-D3(BJ), rev-vdW-DF2 and RPBE are such single points on r²SCAN+rVV10's structures, and not those methods' own minima or saddles. RPBE has no dispersion term, so can put a state that dispersion binds, as it does a large adsorbed molecule, far too high. The values on a finer k-mesh are single points on the same structures.", "search": "Each slab was relaxed by DFT from the built lattice, with no search for rebuilt forms, so a lower form may exist.", "warnings": "The optimiser's points go through the program's interface for dynamics, which can warn of a trajectory's energy whenever the search jumps to an unrelated structure. A real change of electronic state at a given structure shows against its single point, and is then listed as a doubt."}, "known_errors": ["This sort of step missed our check against measurements. Against 6 measured segregation enthalpies on Si(001) and Ge(001), r²SCAN+rVV10 was off by 0.29 eV on average (53% of their mean size), and too low in 4. On the same structures the error was 0.30 eV (53%) in HSE06-D3(BJ), 0.26 eV (47%) in rev-vdW-DF2, 0.28 eV (51%) in RPBE. Of 9 differences over 0.3 eV between those cases, r²SCAN+rVV10 had the right sign in 8, and was off by 0.39 eV (72%) on average. The references are all one laboratory's, from growth that may not have reached equilibrium, and no compound was checked.", "On our structures, mostly of non-metals, VASP's single points repeated 133 of r²SCAN+rVV10's barriers to 0.008 eV on average (1% of their mean size), and 159 reaction energies to 0.012 eV (1%). A finer k-mesh moved such values by under 0.01 eV on average (under 1%), and by 0.17 eV at most.", "Segregation energies can depend more on the k-mesh than that average, where the dopant gives a carrier. A dopant can also give its carrier to the surface's own states, and its energy then needn't have levelled off by the deep reference's layer.", "Energies are electronic ones, extrapolated to no smearing, with no zero-point, thermal or entropy terms and no spin–orbit coupling. They hold for this slab and coverage, and the slab's size wasn't varied for this case."], "values": [{"quantity": "segregation energy to the top atomic layer", "definition": "The neutral slab's energy with the Sb atom there, less that with it in the ninth atomic layer, so it's negative where the shallower site is favoured. There is one Sb atom to 118 Å² of the face, so neither state is the dilute bulk's.", "eV": {"r²SCAN+rVV10": -1.76, "HSE06-D3(BJ)": -1.66, "rev-vdW-DF2": -1.58, "RPBE": -1.63, "r²SCAN+rVV10 on a finer k-mesh": -1.8}, "agreement": "The slab's 3 methods with dispersion agree on the sign, and span 0.18 eV, or 10% of r²SCAN+rVV10's value. RPBE, without dispersion, has the same sign as r²SCAN+rVV10."}, {"quantity": "segregation energy to the second atomic layer", "definition": "As for the value before, at this site.", "eV": {"r²SCAN+rVV10": -0.6, "HSE06-D3(BJ)": -0.57, "rev-vdW-DF2": -0.61, "RPBE": -0.61, "r²SCAN+rVV10 on a finer k-mesh": -0.58}, "agreement": "The slab's 3 methods with dispersion agree on the sign, and span 0.04 eV, or 7% of r²SCAN+rVV10's value. RPBE, without dispersion, has the same sign as r²SCAN+rVV10."}, {"quantity": "segregation energy to the third atomic layer (between the dimer rows)", "definition": "As for the value before, at this site.", "eV": {"r²SCAN+rVV10": -0.51, "HSE06-D3(BJ)": -0.5, "rev-vdW-DF2": -0.48, "RPBE": -0.5, "r²SCAN+rVV10 on a finer k-mesh": -0.49}, "agreement": "The slab's 3 methods with dispersion agree on the sign, and span 0.03 eV, or 6% of r²SCAN+rVV10's value. RPBE, without dispersion, has the same sign as r²SCAN+rVV10."}, {"quantity": "segregation energy to the third atomic layer (under a dimer row)", "definition": "As for the value before, at this site.", "eV": {"r²SCAN+rVV10": -0.31, "HSE06-D3(BJ)": -0.24, "rev-vdW-DF2": -0.3, "RPBE": -0.3, "r²SCAN+rVV10 on a finer k-mesh": -0.28}, "agreement": "The slab's 3 methods with dispersion agree on the sign, and span 0.07 eV, or 23% of r²SCAN+rVV10's value. RPBE, without dispersion, has the same sign as r²SCAN+rVV10."}, {"quantity": "segregation energy to the fourth atomic layer (between the dimer rows)", "definition": "As for the value before, at this site.", "eV": {"r²SCAN+rVV10": -0.46, "HSE06-D3(BJ)": -0.47, "rev-vdW-DF2": -0.43, "RPBE": -0.45, "r²SCAN+rVV10 on a finer k-mesh": -0.44}, "agreement": "The slab's 3 methods with dispersion agree on the sign, and span 0.04 eV, or 9% of r²SCAN+rVV10's value. RPBE, without dispersion, has the same sign as r²SCAN+rVV10."}, {"quantity": "segregation energy to the fourth atomic layer (under a dimer row)", "definition": "As for the value before, at this site.", "eV": {"r²SCAN+rVV10": -0.4, "HSE06-D3(BJ)": -0.36, "rev-vdW-DF2": -0.36, "RPBE": -0.37, "r²SCAN+rVV10 on a finer k-mesh": -0.37}, "agreement": "The slab's 3 methods with dispersion agree on the sign, and span 0.04 eV, or 10% of r²SCAN+rVV10's value. RPBE, without dispersion, has the same sign as r²SCAN+rVV10."}, {"quantity": "segregation energy to the sixth atomic layer", "definition": "As for the value before, at this site.", "eV": {"r²SCAN+rVV10": -0.23, "HSE06-D3(BJ)": -0.24, "rev-vdW-DF2": -0.21, "RPBE": -0.22, "r²SCAN+rVV10 on a finer k-mesh": -0.21}, "agreement": "The slab's 3 methods with dispersion agree on the sign, and span 0.03 eV, or 13% of r²SCAN+rVV10's value. RPBE, without dispersion, has the same sign as r²SCAN+rVV10."}], "notes": ["HSE06-D3(BJ)'s values are less sure, since the program warned of the state “Sb in the top atomic layer”, the state “Sb in the second atomic layer”, the state “Sb in the third atomic layer (between the dimer rows)”, the state “Sb in the third atomic layer (under a dimer row)”, the state “Sb in the fourth atomic layer (between the dimer rows)”, the state “Sb in the fourth atomic layer (under a dimer row)”, the state “Sb in the sixth atomic layer” and the state “Sb in the ninth atomic layer” (dispersion reference change).", "In HSE06-D3(BJ) the total moment of 7 of the states doesn't fit the number of electrons, since levels are partly filled over the k-points. A state with a gap may lie lower in that method."], "states": {"about": "All of these are r²SCAN+rVV10's, unless a key names another method. An atom's number is its place in the cell, and a bonded neighbour is any atom within about 1.3 times the sum of the covalent radii, which at a saddle can be a mere contact. Bader's charges are left out where their basins were doubtful, and on a slab with covalent bonds between like atoms, where their signs can mislead. Löwdin's are on another scale, and are too positive by the electrons that their orbitals miss, as their mean shows. Atoms' moments are Hirshfeld's. A slab's gap and edges are those of the whole thin slab at its k-points, surface states and underside included, so they aren't the material's own. Those points omit Γ, so they can overstate even the slab's gap, and serve only to compare states. The dipole is the whole cell's, and is positive where its positive end is on top.", "each": [{"state": "Sb in the top atomic layer", "formula": "Si₁₁₁SbH₁₆", "forms_relaxed_by_dft": 2, "bonded_neighbours_Å": {"Sb6": "Si12 2.61, Si13 2.61, Si8 2.63"}, "loewdin_charges_e": {"Sb6": 0.13, "mean of all atoms": 0.04}, "moments_muB": {"cell": 1.0, "Si8": 0.57}, "gap_eV": {"r²SCAN+rVV10": 0.6, "HSE06-D3(BJ)": 0.93}, "band_edges_from_the_vacuum_eV": {"r²SCAN+rVV10": {"highest_filled": -5.26, "lowest_empty": -4.67}, "HSE06-D3(BJ)": {"highest_filled": -5.42, "lowest_empty": -4.49}}, "dipole_e_Å": -0.12, "positions_Å": "Sb6 5.78 5.78 24.93; Si8 7.62 7.62 24.48; Si12 6.94 4.10 23.29; Si13 4.10 6.94 23.29"}, {"state": "Sb in the second atomic layer", "formula": "Si₁₁₁SbH₁₆", "forms_relaxed_by_dft": 5, "bonded_neighbours_Å": {"Sb12": "Si6 2.54, Si22 2.59, Si20 2.60, Si4 2.64"}, "loewdin_charges_e": {"Sb12": 0.32, "mean of all atoms": 0.04}, "gap_eV": {"r²SCAN+rVV10": 0.0, "HSE06-D3(BJ)": 0.0}, "dipole_e_Å": -0.19, "positions_Å": "Si4 8.83 3.10 24.96; Si6 6.09 6.37 24.07; Sb12 6.90 4.05 23.42; Si20 5.31 2.60 21.95; Si22 8.23 5.49 21.73"}, {"state": "Sb in the third atomic layer (between the dimer rows)", "formula": "Si₁₁₁SbH₁₆", "forms_relaxed_by_dft": 2, "bonded_neighbours_Å": {"Sb20": "Si27 2.59, Si26 2.59, Si12 2.59, Si9 2.59"}, "loewdin_charges_e": {"Sb20": 0.34, "mean of all atoms": 0.04}, "gap_eV": {"r²SCAN+rVV10": 0.0, "HSE06-D3(BJ)": 0.0}, "dipole_e_Å": -0.26, "positions_Å": "Si9 3.77 1.23 23.46; Si12 7.10 4.20 23.46; Sb20 5.44 2.72 22.14; Si26 6.87 1.25 20.57; Si27 4.00 4.19 20.57"}, {"state": "Sb in the third atomic layer (under a dimer row)", "formula": "Si₁₁₁SbH₁₆", "forms_relaxed_by_dft": 2, "bonded_neighbours_Å": {"Sb22": "Si28 2.54, Si30 2.54, Si12 2.59, Si14 2.59, Si5 3.17, Si6 3.17"}, "loewdin_charges_e": {"Sb22": 0.4, "mean of all atoms": 0.04}, "gap_eV": {"r²SCAN+rVV10": 0.0, "HSE06-D3(BJ)": 0.0}, "dipole_e_Å": -0.26, "positions_Å": "Si5 10.20 4.74 24.09; Si6 6.10 6.13 24.09; Si12 6.85 4.01 23.50; Si14 9.46 6.86 23.50; Sb22 8.15 5.44 21.77; Si28 9.63 3.93 20.34; Si30 6.68 6.94 20.34"}, {"state": "Sb in the fourth atomic layer (between the dimer rows)", "formula": "Si₁₁₁SbH₁₆", "forms_relaxed_by_dft": 2, "bonded_neighbours_Å": {"Sb27": "Si38 2.58, Si21 2.58, Si20 2.58, Si35 2.59"}, "loewdin_charges_e": {"Sb27": 0.33, "mean of all atoms": 0.04}, "gap_eV": {"r²SCAN+rVV10": 0.0, "HSE06-D3(BJ)": 0.0}, "dipole_e_Å": -0.34, "positions_Å": "Si20 5.55 2.59 22.22; Si21 2.59 5.55 22.22; Sb27 4.10 4.10 20.70; Si35 2.66 2.66 19.10; Si38 5.52 5.52 19.09"}, {"state": "Sb in the fourth atomic layer (under a dimer row)", "formula": "Si₁₁₁SbH₁₆", "forms_relaxed_by_dft": 2, "bonded_neighbours_Å": {"Sb30": "Si40 2.54, Si38 2.55, Si22 2.58, Si24 2.58"}, "loewdin_charges_e": {"Sb30": 0.28, "mean of all atoms": 0.04}, "gap_eV": {"r²SCAN+rVV10": 0.0, "HSE06-D3(BJ)": 0.0}, "dipole_e_Å": -0.31, "positions_Å": "Si22 8.30 5.29 21.97; Si24 5.28 8.30 21.97; Sb30 6.82 6.82 20.52; Si38 5.32 5.32 19.12; Si40 8.31 8.31 19.12"}, {"state": "Sb in the sixth atomic layer", "formula": "Si₁₁₁SbH₁₆", "forms_relaxed_by_dft": 2, "bonded_neighbours_Å": {"Sb44": "Si52 2.55, Si38 2.56, Si36 2.56, Si54 2.57"}, "loewdin_charges_e": {"Sb44": 0.34, "mean of all atoms": 0.04}, "gap_eV": {"r²SCAN+rVV10": 0.0, "HSE06-D3(BJ)": 0.0}, "dipole_e_Å": -0.53, "positions_Å": "Si36 8.22 2.55 19.36; Si38 5.30 5.54 19.36; Sb44 6.77 4.05 17.88; Si52 5.32 2.61 16.35; Si54 8.26 5.55 16.43"}, {"state": "Sb in the ninth atomic layer", "formula": "Si₁₁₁SbH₁₆", "forms_relaxed_by_dft": 2, "bonded_neighbours_Å": {"Sb70": "Si59 2.55, Si76 2.55, Si77 2.55, Si62 2.56"}, "loewdin_charges_e": {"Sb70": 0.34, "mean of all atoms": 0.04}, "gap_eV": {"r²SCAN+rVV10": 0.0, "HSE06-D3(BJ)": 0.0}, "dipole_e_Å": -0.79, "positions_Å": "Si59 3.96 3.96 15.25; Si62 6.92 6.92 15.31; Sb70 5.45 5.45 13.80; Si76 6.91 3.97 12.31; Si77 3.97 6.91 12.31"}]}, "run_times": ["r²SCAN+rVV10 relaxation in our DFT code, with the learned potential PET-MAD choosing the steps, 19 runs (128 atoms): 223 to 1,343 s each on 16 vCPUs (AMD EPYC, Intel Xeon).", "r²SCAN+rVV10 single point in our DFT code, with a search for lower electronic states, 19 runs (128 atoms): 159 to 522 s each on 16 vCPUs (AMD EPYC, Intel Xeon).", "rev-vdW-DF2 single point in our DFT code, with a search for lower electronic states, 8 runs (128 atoms): 75 to 348 s each on 16 vCPUs (AMD EPYC, Intel Xeon, Intel Xeon 6975P-C).", "RPBE single point in our DFT code, with a search for lower electronic states, 8 runs (128 atoms): 72 to 176 s each on 16 vCPUs (AMD EPYC, Intel Xeon).", "HSE06-D3(BJ) single point in our DFT code, with a search for lower electronic states, 8 runs (128 atoms): 524 to 1,308 s each on 16 vCPUs (AMD EPYC, Intel Xeon).", "r²SCAN+rVV10 single point in our DFT code, with a search for lower electronic states, 8 runs (128 atoms): 208 to 725 s each on 32 vCPUs (AMD EPYC, Intel Xeon)."]}